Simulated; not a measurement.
{"formula": "Ag5Sb3", "space_group": "Cmmm", "property": "optical response and colour of a metal", "method": {"name": "r²SCAN", "program": "dft", "known_error": "In our tests on 21 metals, its reflectance near 633 nm missed the measured one by 4 percentage points in the median, but by 19 to 28 in copper, TiN and AuAl₂, and in an earlier test by 38 in VN."}, "notes": ["The spectrum is that of independent particles, without local fields or spin–orbit coupling. The free electrons' damping isn't calculated, but taken as 0.1 eV. The transitions between bands are smeared by 0.1 eV, and their lifetimes, which would smooth peaks and dips, are left out.", "A reflectance is a flat surface's at normal incidence, and the colour is that of its mirror reflection in daylight. They and ε are means over polarisations. The film is free-standing and has that mean ε, and the sunlight is AM1.5G. The sphere is far smaller than the wavelength, and a value for a range is a mean over photon energy.", "r²SCAN puts the filled d bands of Ag too high, so any transitions from them begin too low, in a true metal by some tenths of an eV.", "The lowest plasmon is taken as the first energy at which ε₁ rises through zero with an ε₂ under 2, or under 5 if that zero is sharp. The strongest peak of energy loss can lie far higher. Over 8 eV ε₁ often grazes zero, so the plasmon can be many eV wide, and another zero could have counted. Its energy hasn't been tested against measurement."], "structure": {"cell": {"a": 8.681, "b": 9.024, "c": 4.299}, "sites": [["Ag", "2a", 0, 0, 0], ["Ag", "4e", 0.25, 0.25, 0], ["Ag", "4h", 0.2466, 0, 0.5], ["Sb", "2b", 0.5, 0, 0], ["Sb", "4j", 0, 0.2266, 0.5]], "relaxed_in": "r²SCAN", "starting_structure": "a calculated one from the Alexandria database"}, "values": {"unscreened_plasma_energy_of_free_electrons_eV": 5.74, "least_unscreened_plasma_energy_over_polarisations_eV": 5.0, "polarisation_of_plasmon_and_onset": "along b", "lowest_plasmon_eV": 12.67, "interband_onset_eV": null, "reflectance_percent": {"450 nm": 60, "550 nm": 65, "633 nm": 68, "650 nm": 69}, "permittivity_at_633_nm": {"ε1": -14, "ε2": 19}, "interband_ε2": {"0.5 eV": 76, "0.75 eV": 50, "1 eV": 49, "1.25 eV": 44, "1.5 eV": 31, "2 eV": 18, "3 eV": 11, "5 eV": 5.4}, "plasmonic_quality_−ε1/ε2_at_633_nm": 0.71, "colour_CIELAB": {"L*": 85, "a*": 1, "b*": 5, "C*": 5}, "sunlight_absorbed_by_an_opaque_piece_percent": 30, "daylight_through_a_10_nm_film_percent": 23, "width_of_hyperbolic_range_eV": 0.0, "absorption_of_a_small_sphere_in_water_um2_per_um3": {"400 to 700 nm": 15, "700 to 1350 nm": 3.6}, "mean_interband_ε2_from_800_to_2500_nm": 48}, "ground_state": {"method": "r²SCAN", "program": "dft", "energy_above_hull_meV_per_atom": 145, "magnetic_order": "none"}, "notes_on_the_results": {"notes": ["The free electrons' plasma energy is 5.74 eV (5.0 along a, 6.4 along b and 5.8 along c). The plasmon is given for light polarised along b, where the crystal conducts best. With the transitions between bands, the lowest plasmon lies at 12.67 eV, where that polarisation's ε₁ rises through zero and ε₂, with the free electrons' part, is 1.1.", "For light polarised along b, the ε₂ of the transitions between bands is already over 1 at 0.3 eV, the lowest energy that is looked at, so no onset is given. A clear window, in which it stays under 1 just above the plasmon, is looked for only where the plasmon lies under 5 eV.", "At 633 nm, by axis, ε is −3.1 + 18i along a, −21 + 22i along b and −17 + 18i along c. Depending on the polarisation, it reflects 55% along a, 75% along b and 74% along c, a contrast of 20 points.", "The absorption of a small sphere of it in water has no strong, clear peak between 0.5 and 5 eV, but rises to 102 μm² per μm³ by 5 eV. The sphere's plasmon needs ε₁ near −3.5 and a small ε₂.", "From 2.62 eV to 3.49 eV, ε₁ is negative for one polarisation and positive for another. But to count as hyperbolic it has to be larger in size than ε₂ in both, and no such range is 0.05 eV wide. Within that stretch it comes nearest at 3.04 eV, where ε is 2.7 + 14i along a, −12 + 9.4i along b and −6.7 + 9.3i along c."]}, "run_times": {"this_property": ["r²SCAN single point with independent-particle optics (8 atoms, 350 k-points, 175-point k-mesh for the optics, 120 bands, k·p interpolation between the k-points): 2.1 min on 4 vCPUs (Intel Xeon)."]}}